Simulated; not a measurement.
{"material": "amorphous SiO₂/largely crystalline HfO₂ with an oxide layer of 75% Lu and 25% Ge", "family": "dipole layers between amorphous silica and largely crystalline hafnia", "design": {"dopant": "Ge", "codopant": "Lu", "share": 75}, "added_cations_1e14_per_cm2": {"Ge": 1.81, "Lu": 5.44}, "method": "Learned potentials made this structure. NEP89 quenched the two films, and PET-MAD relaxed them, and then, with every mass set to 25 u, melted the middle of the stack at 5000 K, held it at 3200 K for 4.5 ps, cooled it to 1400 K in 9 ps and then to 100 K, and relaxed it. r²SCAN at 500 eV (PAW, Γ point, dipole correction) then relaxed it for up to 12 steps, towards 0.12 eV/Å. Atoms tagged 0 stayed where the potentials put them, and those tagged 2 moved as one body. The undoped stacks' and crystalline oxides' values were calculated beforehand in the DFT code, with the same PAW files. A threshold shift is the vacuum step of a blank, which is the same stack with a layer of HfO₂, less this stack's.", "check_against_measurements": "This method missed its check: for six elements, differences between mean shifts were 0.32 V off, where 0.25 was allowed and predicting no change gives 0.44. That supports a large change's direction, and not its size. The other quantities are unchecked. No measured shift was compared for Ge. No measured shift was compared for Lu.", "limits": "There is no silicon channel, gate metal or fixed charge, and the layer was put at the interface by hand. The potentials have no explicit long-range electrostatics. PET-MAD's energies favour large dipoles more than r²SCAN's do, so it probably exaggerates differences between layers. The slab's free faces can set its gap. The melt's height is fixed by an assumed volume for each oxide, which the added thickness mostly repeats.", "note": "This is one small glass. Its step scatters from glass to glass by 0.6 to 1.2 V, depending on the layer, so only the mean of many is a prediction. A state's shares are as the DFT code divides it among the atoms, and another division would give other shares.", "zero_of_the_shifts": "The blank only adds HfO₂ to HfO₂, which should shift nothing, yet its vacuum step lies 0.26 ± 0.05 V from that of the stack with no layer, for an unknown cause. So the zero of these shifts is unsure by about that much, and those from the blank were mostly more negative than the measured ones. This layer's mean shift is negative from the blank and positive from the stack with no layer, so the calculation doesn't show which way it moves a threshold.", "threshold_shift_of_all_cells_V": {"mean": -0.256, "standard_error": 0.082, "cells": 127, "mean_from_the_stack_with_no_layer": 0.015}, "r2SCAN": {"vacuum_step_hafnia_less_silica_eV": -0.456, "slab_gap_eV": 3.712, "highest_filled_state_shares": {"Si": 0.0, "O": 0.93, "Hf": 0.06, "Lu": 0.01, "Ge": 0.0}, "lowest_empty_state_shares": {"Si": 0.1, "O": 0.63, "Hf": 0.12, "Lu": 0.06, "Ge": 0.1}, "threshold_shift_V": -1.946, "largest_force_left_eV_per_angstrom": 0.072, "dopants": {"Ge": {"effective_coordination_number": 3.98, "oxygen_bond_angstrom": 1.76, "share_of_its_oxygens_on_Si": 0.38, "share_of_its_oxygens_on_Hf": 0.25}, "Lu": {"effective_coordination_number": 5.23, "oxygen_bond_angstrom": 2.214, "share_of_its_oxygens_on_Si": 0.37, "share_of_its_oxygens_on_Hf": 0.59}}, "Si_O_Si_bridges": 43, "oxygens_on_one_Si": 10, "O_O_bonds": 0}, "structure_from_the_learned_potentials": {"cell_angstrom": [10.5, 10.5, 29.0], "elements": "Si O O O O O Si Si Si O O Si O O O O Si O Si O O Si Si O O O Si O O Si O O Si Si O Si O Si O O Si Si Si O O O O O Si O O O O O O O O O Si O O O Si O Si O Si O O O Si O Hf Hf Hf O O O O O O O O O O O O Hf Hf Hf O O Hf Hf Hf O Hf Hf O Hf Hf O O O O O Hf O O O Hf Hf O Hf O O O Hf O Hf O O O O O O O O Hf O O O O O O Hf Hf Hf O Hf O O O O O O Lu Ge O O Lu O O O O O O Ge O O Lu Lu Lu Lu O", "tags": "111000101110100101011000000101000111100011001001010100101011011010010101222211222112211111121122212121211122111121112212211112222212212122211122111111111111111111111", "positions_angstrom": [[1.039, 4.907, 11.032], [8.883, 5.483, 10.02], [4.659, 10.116, 10.122], [1.648, 9.165, 5.773], [3.771, 7.743, 5.395], [7.476, 1.032, 6.036], [1.358, 2.034, 13.519], [8.667, 5.42, 8.45], [8.462, 4.39, 11.101], [1.228, 1.355, 14.983], [5.076, 5.577, 13.51], [5.131, 8.196, 6.182], [0.527, 8.951, 12.37], [7.151, 5.95, 8.33], [3.136, 3.356, 7.339], [6.549, 7.167, 12.189], [9.757, 3.975, 6.427], [10.036, 4.095, 11.627], [4.71, 3.02, 7.311], [4.277, 3.068, 14.265], [1.513, 4.317, 9.561], [0.182, 9.459, 6.389], [2.316, 7.725, 6.092], [6.136, 0.165, 8.059], [9.752, 8.157, 6.052], [8.655, 4.036, 7.616], [6.038, 0.501, 6.499], [2.306, 10.045, 11.001], [9.465, 2.635, 5.622], [3.655, 9.158, 10.922], [4.958, 1.707, 6.373], [1.26, 6.576, 5.672], [10.224, 6.617, 6.237], [4.327, 2.144, 12.924], [1.034, 3.553, 14.038], [6.005, 2.536, 10.237], [7.442, 5.98, 14.666], [5.891, 5.716, 7.341], [1.317, 1.88, 8.64], [0.708, 3.971, 7.144], [6.177, 10.244, 9.6], [6.591, 5.935, 13.282], [0.189, 0.71, 8.799], [9.818, 6.382, 7.808], [8.945, 7.818, 11.647], [0.458, 9.828, 7.965], [9.933, 0.17, 5.674], [6.708, 1.084, 10.327], [9.016, 1.282, 6.39], [0.461, 1.067, 12.564], [6.062, 6.858, 6.167], [10.388, 0.222, 10.297], [9.345, 1.273, 8.01], [4.539, 5.926, 8.232], [3.559, 7.763, 10.066], [2.402, 7.455, 7.702], [8.984, 2.88, 15.006], [9.585, 5.311, 5.499], [0.812, 10.329, 11.57], [0.629, 6.509, 11.046], [4.741, 8.423, 7.753], [2.76, 1.863, 12.68], [10.436, 7.448, 12.187], [5.104, 2.772, 8.855], [7.452, 8.372, 11.598], [5.697, 9.625, 5.676], [1.774, 3.389, 8.209], [2.238, 4.752, 12.044], [5.662, 4.224, 6.741], [7.341, 3.474, 10.372], [3.788, 7.325, 8.509], [7.034, 8.944, 10.116], [4.588, 4.42, 23.165], [8.088, 9.672, 23.183], [6.338, 1.755, 22.068], [8.088, 0.64, 21.79], [2.845, 7.08, 19.843], [6.325, 7.624, 19.922], [6.339, 8.378, 23.552], [4.589, 3.167, 21.58], [8.091, 8.422, 21.598], [2.842, 4.476, 19.751], [6.966, 0.771, 15.897], [6.336, 5.567, 23.597], [6.334, 0.321, 23.604], [3.058, 0.156, 16.241], [10.022, 4.427, 19.531], [4.543, 3.225, 19.396], [2.886, 0.532, 18.327], [2.894, 5.703, 18.091], [6.37, 2.454, 19.873], [4.588, 0.639, 21.783], [1.036, 8.347, 19.445], [1.139, 3.359, 19.45], [4.587, 9.674, 23.18], [1.087, 0.641, 21.784], [1.088, 4.421, 23.17], [8.251, 3.535, 19.496], [4.59, 8.419, 21.596], [4.459, 8.345, 19.423], [8.086, 4.42, 23.168], [7.383, 5.045, 18.69], [2.838, 0.324, 23.601], [9.818, 7.155, 19.904], [7.608, 7.676, 17.374], [4.596, 9.756, 18.022], [2.839, 7.01, 22.077], [9.834, 3.128, 23.543], [9.816, 1.911, 19.983], [5.7, 8.989, 14.994], [8.034, 9.373, 16.334], [0.735, 6.869, 15.797], [9.841, 8.38, 23.553], [8.201, 8.226, 19.375], [1.028, 1.801, 17.969], [7.696, 4.876, 12.46], [8.088, 5.895, 21.785], [9.837, 1.758, 22.072], [4.402, 7.194, 17.646], [9.839, 7.011, 22.078], [2.84, 5.568, 23.598], [1.059, 9.832, 17.844], [1.601, 4.235, 17.589], [1.291, 7.15, 17.747], [9.557, 0.388, 16.361], [2.839, 3.128, 23.536], [1.083, 3.168, 21.586], [9.839, 0.323, 23.605], [2.838, 1.757, 22.066], [8.087, 3.168, 21.583], [9.896, 9.586, 19.733], [9.838, 5.568, 23.598], [1.089, 5.893, 21.784], [9.857, 8.508, 15.787], [1.088, 8.418, 21.596], [9.812, 0.614, 18.456], [1.088, 9.675, 23.179], [6.338, 7.01, 22.076], [6.336, 3.126, 23.537], [0.921, 10.057, 15.843], [2.741, 9.588, 19.739], [4.231, 2.011, 17.812], [4.589, 5.893, 21.779], [2.838, 8.38, 23.55], [1.959, 8.496, 15.178], [8.003, 9.997, 18.224], [9.325, 4.801, 14.054], [5.547, 9.626, 13.381], [4.687, 4.687, 17.979], [0.003, 6.645, 13.603], [0.396, 3.136, 16.235], [5.084, 0.831, 13.585], [6.438, 3.38, 16.239], [2.576, 5.93, 15.682], [2.88, 1.903, 19.93], [5.052, 2.687, 11.576], [10.147, 5.205, 15.917], [7.832, 2.312, 16.177], [8.722, 2.455, 17.719], [4.24, 8.905, 12.438], [3.915, 8.657, 16.159], [6.427, 5.646, 17.037], [3.16, 4.924, 13.9], [4.957, 1.734, 15.898], [7.135, 9.608, 12.645]]}, "structure_after_r2SCAN": {"cell_angstrom": [10.5, 10.5, 29.0], "elements": "Si O O O O O Si Si Si O O Si O O O O Si O Si O O Si Si O O O Si O O Si O O Si Si O Si O Si O O Si Si Si O O O O O Si O O O O O O O O O Si O O O Si O Si O Si O O O Si O Hf Hf Hf O O O O O O O O O O O O Hf Hf Hf O O Hf Hf Hf O Hf Hf O Hf Hf O O O O O Hf O O O Hf Hf O Hf O O O Hf O Hf O O O O O O O O Hf O O O O O O Hf Hf Hf O Hf O O O O O O Lu Ge O O Lu O O O O O O Ge O O Lu Lu Lu Lu O", "tags": "111000101110100101011000000101000111100011001001010100101011011010010101222211222112211111121122212121211122111121112212211112222212212122211122111111111111111111111", "positions_angstrom": [[1.136, 4.92, 10.984], [8.916, 5.48, 10.01], [4.722, 10.081, 10.137], [1.648, 9.165, 5.773], [3.771, 7.743, 5.395], [7.476, 1.032, 6.036], [1.559, 1.967, 13.413], [8.667, 5.42, 8.45], [8.567, 4.317, 11.039], [1.532, 1.258, 14.856], [5.248, 5.468, 13.438], [5.131, 8.196, 6.182], [0.592, 8.93, 12.354], [7.151, 5.95, 8.33], [3.136, 3.356, 7.339], [6.719, 7.064, 12.109], [9.757, 3.975, 6.427], [10.157, 4.066, 11.541], [4.71, 3.02, 7.311], [4.427, 2.933, 14.193], [1.58, 4.335, 9.517], [0.182, 9.459, 6.389], [2.316, 7.725, 6.092], [6.136, 0.165, 8.059], [9.752, 8.157, 6.052], [8.655, 4.036, 7.616], [6.038, 0.501, 6.499], [2.342, 10.001, 10.927], [9.465, 2.635, 5.622], [3.694, 9.122, 10.904], [4.958, 1.707, 6.373], [1.26, 6.576, 5.672], [10.224, 6.617, 6.237], [4.483, 2.052, 12.833], [1.251, 3.48, 13.928], [6.101, 2.506, 10.176], [7.624, 5.882, 14.586], [5.891, 5.716, 7.341], [1.317, 1.88, 8.64], [0.708, 3.971, 7.144], [6.225, 10.199, 9.583], [6.758, 5.836, 13.213], [0.189, 0.71, 8.799], [9.818, 6.382, 7.808], [9.072, 7.814, 11.486], [0.458, 9.828, 7.965], [9.933, 0.17, 5.674], [6.779, 1.041, 10.285], [9.016, 1.282, 6.39], [0.581, 1.057, 12.493], [6.062, 6.858, 6.167], [10.399, 0.195, 10.284], [9.345, 1.273, 8.01], [4.539, 5.926, 8.232], [3.581, 7.729, 10.061], [2.402, 7.455, 7.702], [9.25, 2.71, 14.793], [9.585, 5.311, 5.499], [0.864, 10.293, 11.525], [0.733, 6.512, 10.938], [4.741, 8.423, 7.753], [2.925, 1.8, 12.516], [10.528, 7.421, 12.097], [5.104, 2.772, 8.855], [7.559, 8.294, 11.474], [5.697, 9.625, 5.676], [1.774, 3.389, 8.209], [2.363, 4.773, 11.954], [5.662, 4.224, 6.741], [7.465, 3.414, 10.262], [3.788, 7.325, 8.509], [7.077, 8.865, 10.005], [4.947, 4.189, 22.969], [8.447, 9.441, 22.987], [6.697, 1.524, 21.872], [8.447, 0.409, 21.595], [3.21, 6.855, 19.654], [6.677, 7.394, 19.733], [6.699, 8.147, 23.356], [4.948, 2.936, 21.384], [8.451, 8.191, 21.402], [3.19, 4.248, 19.571], [7.265, 0.551, 15.703], [6.695, 5.336, 23.402], [6.694, 0.09, 23.408], [3.343, -0.063, 16.052], [10.37, 4.191, 19.29], [4.899, 2.99, 19.206], [3.221, 0.298, 18.154], [3.237, 5.479, 17.929], [6.726, 2.214, 19.674], [4.947, 0.408, 21.587], [1.379, 8.156, 19.276], [1.491, 3.134, 19.266], [4.947, 9.443, 22.984], [1.447, 0.41, 21.588], [1.447, 4.19, 22.974], [8.588, 3.324, 19.305], [4.949, 8.188, 21.401], [4.815, 8.11, 19.232], [8.446, 4.188, 22.973], [7.679, 4.809, 18.51], [3.197, 0.093, 23.405], [10.168, 6.94, 19.706], [7.91, 7.493, 17.214], [4.894, 9.501, 17.814], [3.199, 6.779, 21.881], [10.194, 2.897, 23.348], [10.159, 1.695, 19.79], [5.87, 8.802, 14.823], [8.336, 9.201, 16.198], [0.984, 6.736, 15.703], [10.2, 8.149, 23.358], [8.552, 8.014, 19.201], [1.358, 1.593, 17.784], [7.811, 4.74, 12.41], [8.448, 5.664, 21.589], [10.196, 1.527, 21.876], [4.788, 6.936, 17.46], [10.199, 6.78, 21.882], [3.199, 5.337, 23.402], [1.383, 9.63, 17.669], [1.95, 4.037, 17.382], [1.634, 6.967, 17.597], [9.865, 0.23, 16.178], [3.198, 2.897, 23.34], [1.442, 2.937, 21.39], [10.198, 0.092, 23.409], [3.197, 1.526, 21.871], [8.447, 2.937, 21.387], [10.246, 9.377, 19.562], [10.197, 5.337, 23.402], [1.449, 5.662, 21.588], [10.15, 8.344, 15.713], [1.448, 8.187, 21.4], [10.149, 0.4, 18.284], [1.447, 9.444, 22.983], [6.698, 6.779, 21.881], [6.696, 2.895, 23.341], [1.24, 9.924, 15.673], [3.089, 9.364, 19.567], [4.592, 1.75, 17.659], [4.948, 5.662, 21.584], [3.197, 8.149, 23.354], [2.175, 8.33, 14.963], [8.337, 9.808, 18.078], [9.525, 4.681, 13.953], [5.67, 9.512, 13.262], [4.994, 4.43, 17.768], [0.088, 6.568, 13.47], [0.619, 2.965, 16.133], [5.249, 0.726, 13.436], [6.736, 3.162, 16.028], [2.892, 5.885, 15.55], [3.228, 1.676, 19.74], [5.208, 2.691, 11.533], [10.407, 5.062, 15.79], [8.128, 2.098, 15.973], [9.056, 2.272, 17.499], [4.297, 8.826, 12.393], [4.131, 8.368, 15.981], [6.699, 5.492, 16.882], [3.325, 4.793, 13.81], [5.241, 1.537, 15.727], [7.236, 9.54, 12.49]]}, "run_times": ["melt and quench of 2 cells with the learned potential PET-MAD, 64 runs (165 atoms): 2,014 to 6,081 s each on 4 vCPUs (AMD EPYC, Intel Xeon).", "r²SCAN relaxation, 128 runs (165 atoms): 111 to 1,196 s each on 16 vCPUs (AMD EPYC, Intel Xeon).", "HSE06 single point, 4 runs (165 atoms): 721 to 975 s each on 16 vCPUs (AMD EPYC, Intel Xeon)."]}